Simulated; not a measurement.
{"material": "amorphous Fe₅₀Co₃₁B₁₀W₉", "nominal_atomic_percent": {"B": 10.0, "Co": 31.0, "Fe": 50.0, "W": 9.0}, "how_its_cells_were_made": "The learned potential PET-OMat-S 1.0 cooled 4 melts of about 100 atoms (starting temperature 3500 to 3800 K) at 95 to 110 K/ps, with its pressure corrected to DFT's, to 45% of their starting temperature, and then to 300 K in a few ps. VASP, in r²SCAN at one k-point, with collinear spin from a ferromagnetic start, then relaxed each glass's atoms and volume at 0 K. So fast a quench leaves more disorder than a real glass has, and the composition may really crystallise or unmix.", "cell": "Number 2 of 4. One cell's values scatter about the glass's.", "atoms_in_the_cell": {"B": 10, "Co": 32, "Fe": 51, "W": 9}, "structure": {"method": "A learned potential's quench, relaxed in r²SCAN by VASP.", "cubic_cell_side_angstrom": 10.526, "positions_angstrom": {"B": [[6.72, 1.08, 2.84], [6.04, 6.41, 0.8], [3.34, 5.58, 3.01], [3.11, 1.95, 10.21], [5.98, 3.25, 5.54], [7.33, 5.29, 8.64], [5.72, 7.82, 3.69], [4.79, 3.57, 6.91], [6.56, 2.39, 9.59], [10.39, 6.09, 6.45]], "Co": [[5.39, 6.09, 2.76], [7.28, 1.69, 0.82], [5.57, 2.8, 3.53], [9.78, 8.09, 9.47], [10.39, 3.57, 9.71], [4.98, 2.16, 0.34], [6.73, 8.04, 1.82], [1.1, 1.88, 5.69], [8.41, 1.8, 9.13], [1.84, 5.83, 5.6], [2.32, 0.97, 7.87], [6.34, 4.86, 6.78], [3.74, 7.01, 6.72], [3.45, 0.89, 1.54], [10.44, 6.49, 2.59], [2.28, 9.38, 1.05], [3.56, 5.03, 7.92], [5.34, 6.3, 9.35], [10.4, 9.82, 0.66], [3.66, 4.13, 10.37], [7.17, 6.97, 7.64], [2.04, 3.13, 8.98], [7.53, 9.17, 8.62], [8.01, 3.36, 5.4], [3.82, 7.11, 4.29], [1.31, 1.01, 10.17], [1.06, 0.7, 2.12], [2.05, 8.4, 5.28], [5.63, 8.52, 10.32], [6.22, 0.43, 9.34], [2.81, 0.32, 5.58], [3.81, 3.76, 2.34]], "Fe": [[0.04, 2.06, 7.8], [1.57, 4.32, 3.77], [7.67, 7.03, 10.05], [9.33, 1.46, 5.3], [0.25, 8.88, 2.86], [5.74, 10.47, 1.28], [1.87, 5.6, 9.64], [9.07, 8.0, 1.42], [10.43, 3.86, 5.77], [8.57, 3.68, 7.71], [5.26, 0.2, 7.23], [10.45, 7.46, 4.9], [7.03, 8.95, 6.11], [8.07, 4.06, 10.32], [9.2, 8.17, 7.04], [2.13, 7.3, 2.78], [2.65, 9.77, 3.41], [8.22, 0.33, 7.11], [9.73, 1.72, 0.65], [2.59, 3.35, 6.52], [4.46, 1.86, 5.69], [9.95, 5.91, 0.09], [9.38, 4.97, 4.01], [3.28, 7.69, 9.37], [7.99, 9.86, 0.3], [1.81, 2.81, 1.23], [6.76, 9.61, 3.52], [8.98, 9.52, 4.91], [5.92, 6.84, 5.54], [5.72, 4.05, 8.93], [1.42, 9.38, 9.22], [1.07, 7.55, 0.5], [5.32, 8.36, 7.89], [9.72, 10.44, 8.99], [0.84, 4.68, 7.7], [6.79, 4.88, 4.17], [0.63, 0.07, 4.35], [4.25, 2.24, 8.44], [1.86, 5.25, 1.48], [3.91, 6.34, 0.86], [2.67, 2.03, 3.71], [4.35, 8.65, 2.15], [7.97, 7.35, 3.99], [3.06, 9.27, 7.35], [6.85, 0.99, 5.06], [5.95, 4.15, 1.11], [6.58, 2.26, 7.35], [4.73, 0.56, 3.5], [8.41, 5.86, 5.99], [9.36, 5.87, 8.36], [0.03, 2.39, 3.42]], "W": [[8.03, 2.97, 2.72], [4.24, 4.65, 4.93], [4.67, 9.23, 5.22], [3.87, 10.3, 9.72], [1.22, 7.37, 7.64], [7.96, 5.68, 1.92], [8.88, 0.34, 2.74], [0.46, 9.95, 6.75], [10.16, 4.1, 1.71]]}}, "density": {"method": "The volume that VASP's r²SCAN gave after the learned potential's quench.", "known_error": "Against 31 measured amorphous metals it was 3% high on average, and its root-mean-square error in a change was 9%.", "g_per_cm3": 9.25}}